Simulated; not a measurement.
{"film": "amorphous Ga–Zn oxide (Ga:Zn = 1:2)", "defect": "an oxygen vacancy", "method": "Plane-wave PAW DFT in VASP 6.6.1, with the potentials In_d, Ga_d_GW, Zn, O and H, at 450 eV, in a periodic amorphous cell of about 72 metal atoms, made self-consistent at the one k-point (¼, ¼, ¼). Each run begins with a rough one in PBEsol, which in a charged cell gives a BRMIX warning, as it starts from neutral atoms. Every run is a single point at a structure that r²SCAN relaxed in our DFT code, in a cell that a learned potential had quenched. A defect's structure is a minimum from a search about one site. It needn't be the lowest there, nor its charge the stable one. The cell has one defect for about 100 O, and a uniform background cancels any charge. Its O are matched to the perfect film's by the least movement, which also names any vacant site, and a distance from the defect is from the nearest of that site and its H. r²SCAN and LAK are meta-GGAs, and HSE06 is a screened hybrid. A shift is a core electron's binding energy, as XPS sees it, less its element's mean in the perfect cell. An initial-state shift has no hole, and is that of the depth of r²SCAN's 1s level, for the metals too. A shift with the hole comes from the cost in total energy of taking an electron from one atom's O 1s, In 3d, Ga 2p or Zn 2p shell and out of the cell, while the valence electrons relax, without spin, and the atoms and the other core electrons are held. That cost less the 1s level's depth is set against its mean over eight O, or two atoms of that metal, drawn at random from the perfect cell, and the difference is added to the initial-state shift. A defect's cell is aligned with the perfect one on the levels of the half of the atoms that lie furthest from the defect. The atoms described are any hydroxyl's O, the nearest metal to any H on metal and, where electrons are trapped, the nearby metal or pair of metals whose spheres gain most s electrons in r²SCAN. Beside an H, those must also match the metals that hold the electrons in our DFT code. If that leaves no O or no metal, the most changed one is added, which is that within 4 Å whose 1s level the defect moves most, up or down. In, Ga and Zn count as bonded to O within 2.65, 2.35 and 2.5 Å, and to H within 2.45, 2.2 and 2.25, and H to O within 1.3.", "film's_making": "The film is modelled by 7 cubic, periodic and stoichiometric cells of 156 atoms, with no surface and no hydrogen of their own. A learned potential cooled each from a melt, at 30 K/ps from 1,900 to 700 K, at no pressure. Most compositions were cooled more slowly, but those like this one then tend to crystallise. 1 more of this film's cells was dropped for beginning to crystallise. r²SCAN relaxed the cells to zero pressure, though a cube keeps a shear stress of about 1 GPa, and aged them: it put a vacancy (neutral, and +2) or a proton at each O, or a hydride beside each metal atom, relaxed, undid that and relaxed again, and kept any form that was over 0.04 eV lower with no O–O or metal–metal bond. A wider search can still find lower ones. A sputtered or ALD film isn't made so, and its structure may differ.", "known_errors": "An initial-state shift can have the wrong sign beside a defect: in our first 450 or so defects, r²SCAN's hole added 0.4 to 1.0 eV at a hydroxyl, and took 0.3 to 1.0 eV from a metal with trapped electrons, 0.2 ± 0.1 from a hydride's metal and 0.1 ± 0.2 from an O beside a vacancy. Beside a charged defect that was alone, with no free carriers, the shifts would be roughly 0.2 eV higher for each positive charge and lower for each negative one, which can be 100% of them, and that isn't added. The few drawn atoms leave the zero of the shifts with a hole unsure by about 0.04 eV, or 8% of a shift of 0.5 eV. In five defects' cells, a cutoff of 600 eV or four k-points moved r²SCAN's shifts by at most 0.01 eV, or 2% of their mean size. Between gases, such shifts were within about 5% of those of PySCF with all electrons, though each metal had only two or three gases. No larger cell was tried, and no second code has repeated a film.", "lab_check": "Against hydroxyls' measured O 1s shifts in eight crystalline hydroxides and oxyhydroxides, r²SCAN's were 14% (0.16 eV) off on average, mostly too small, which passes our bar of 25%. LAK's and HSE06's were 12% off. In amorphous InGaZnO₄, ZnGa₂O₄ and ZnAl₂O₄, seven separations of O 1s from a metal's line, less the same in that metal's own oxide, were 92% (0.23 eV) off in r²SCAN, which misses that bar, though the sources themselves scatter by 0.1 to 0.3 eV. The shifts of metal–metal bonds in GaSe and InSe had the right sign and were 33% too small, but are too few for a test. No shift at a vacancy or a hydride was checked.", "series": "XPS shifts: oxygen vacancies in amorphous Ga–Zn oxide (Ga:Zn = 1:2)", "cell": {"name": "cell 6, site 126", "atoms_with_no_defect": "Ga24 Zn48 O84", "side_Å": 12.54, "film's_density_g/cm³": 5.14}, "charge": "0", "metals_about_the_vacant_site_in_the_perfect_film": "GaZn3", "atoms_within_4_Å_of_the_defect_or_described_below,_by_their_numbers_in_this_cell,_xyz_in_Å": "the vacant site: 0.00 0.00 0.00; Zn 62: -1.19 0.45 -0.64; Ga 13: 1.31 0.62 -0.82; Zn 59: 0.66 -1.83 -0.06; Zn 63: -0.60 1.06 2.04; O 101: 2.39 -0.74 0.03; O 136: -2.14 1.33 0.81; O 120: -2.09 -1.19 -1.21; O 153: -0.64 1.97 -1.86; O 116: 0.99 0.22 2.62; O 103: 2.13 2.23 -0.34; O 112: 1.80 0.27 -2.63; Zn 27: 2.80 -0.17 1.87; O 111: 1.07 -2.68 -1.76; O 132: 0.71 -2.99 1.47; Zn 39: 0.09 1.14 -3.41; O 105: -0.33 3.07 2.08; Zn 38: 1.39 3.38 1.07; Zn 57: 0.90 -1.66 3.34; Zn 30: -1.82 -1.66 -3.04; O 118: -1.98 0.47 3.40; Zn 25: -3.45 0.41 1.96", "atoms": [{"line": "O 1s of atom 136", "is": "the most changed O within 4 Å", "neighbours_(and_how_many_O_each_metal_has)": "Zn at 1.95 Å (3 O), Zn at 1.96 Å (4 O), Zn at 1.98 Å (5 O), Zn at 1.99 Å (4 O)", "from_the_defect_Å": 2.65, "in_the_perfect_film": "Zn at 1.92 Å (4 O), Zn at 1.93 Å (4 O), Zn at 1.95 Å (5 O), Zn at 2.07 Å (5 O)", "moved_from_there_Å": 0.19, "initial-state_shift_in_r²SCAN_eV": -0.32, "of_which_the_change_from_the_perfect_film_eV": 0.38, "shift_with_the_hole_eV": {"r²SCAN": -0.54, "LAK": -0.6, "HSE06": -0.62}}, {"line": "Ga 2p of atom 13", "is": "a metal with a share of the trapped electrons", "neighbours": "O at 1.87, 1.91 and 1.93 Å; nearest metal Zn at 2.51 Å", "from_the_defect_Å": 1.66, "in_the_perfect_film": "O at 1.84, 1.85, 1.87 and 1.90 Å; nearest metal Zn at 2.79 Å", "moved_from_there_Å": 0.2, "s_electrons_gained_in_r²SCAN": 0.09, "initial-state_shift_in_r²SCAN_eV": 0.06, "of_which_the_change_from_the_perfect_film_eV": 0.11, "shift_with_the_hole_eV": {"r²SCAN": -0.55, "LAK": -0.55, "HSE06": -0.63}}, {"line": "Zn 2p of atom 62", "is": "a metal with a share of the trapped electrons", "neighbours": "O at 1.95, 1.95 and 2.02 Å; nearest metal Ga at 2.51 Å", "from_the_defect_Å": 1.42, "in_the_perfect_film": "O at 1.92, 1.93, 1.97 and 2.02 Å; nearest metal Zn at 2.93 Å", "moved_from_there_Å": 0.6, "s_electrons_gained_in_r²SCAN": 0.05, "initial-state_shift_in_r²SCAN_eV": 0.36, "of_which_the_change_from_the_perfect_film_eV": 0.93, "shift_with_the_hole_eV": {"r²SCAN": -0.32, "LAK": -0.41, "HSE06": -0.42}}], "other_atoms_within_4_Å": {"columns": "the atom (and its neighbours), its distance from the defect in Å, its initial-state shift in r²SCAN, and the change in that from the perfect film, in eV", "rows": ["Zn 59 (3 O, was 4 O) 1.95 0.58 0.61", "Zn 63 (4 O, was 5 O) 2.38 0.07 0.59", "O 101 (GaZn3) 2.51 -0.03 0.17", "O 120 (GaZn2) 2.69 -0.23 0.19", "O 153 (GaZn2) 2.78 -0.27 -0.15", "O 116 (Zn4) 2.81 -0.12 0.31", "O 103 (GaZn2) 3.10 0.15 -0.13", "O 112 (GaZn3) 3.20 0.04 -0.21", "Zn 27 (4 O) 3.37 -0.04 0.08", "O 111 (GaZn2) 3.38 -0.05 0.03", "O 132 (Zn4) 3.41 0.01 0.10", "Zn 39 (4 O) 3.59 0.02 -0.07", "O 105 (Zn4) 3.72 0.09 0.08", "Zn 38 (4 O) 3.81 -0.11 -0.01", "Zn 57 (5 O) 3.84 0.05 0.07", "Zn 30 (4 O) 3.91 0.16 0.07", "O 118 (GaZn3) 3.97 0.06 0.09", "Zn 25 (5 O) 3.99 -0.32 0.16"]}, "initial-state_shifts_in_r²SCAN_of_the_cell's_83_O": {"mean_change_from_the_perfect_film_of_the_11_within_4_Å_eV": 0.08, "greatest_eV": {"here": 0.94, "at_the_same_sites_in_the_perfect_film": 0.89}, "number_over_+0.8_eV": {"here": 1, "at_the_same_sites_in_the_perfect_film": 1}}, "mean_seconds_for_one_hole_on_16_vCPUs,_with_the_last_two_starting_from_r²SCAN's_orbitals": {"the start in PBEsol": 164, "r²SCAN": 202, "LAK": 216, "HSE06": 1900}, "run_times": ["r²SCAN ground state, with core levels and field gradients, in VASP, 2 runs (155 to 156 atoms): 419 to 522 s each on 16 vCPUs (AMD EPYC, Intel Xeon).", "single points with a core hole in r²SCAN, then LAK, then HSE06, in VASP, 3 runs (155 atoms): 2,330 to 2,783 s each on 16 vCPUs (AMD EPYC, Intel Xeon).", "LAK ground state, with core levels and field gradients, in VASP (155 atoms): 541 s on 16 vCPUs (AMD EPYC).", "HSE06 ground state, with core levels and field gradients, in VASP (155 atoms): 3,528 s on 16 vCPUs (AMD EPYC)."]}